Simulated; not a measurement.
{"formula": "Cs3In2Cl7", "space_group": "I4/mmm", "property": "electric field gradients and quadrupole couplings", "method": {"name": "r²SCAN+rVV10", "program": "dft", "known_error": "In our tests on 74 crystals, 83 quadrupole couplings of various elements lay typically 10% from the measured ones, and within 25% four times in five, though small ones can be far off."}, "notes": ["The gradients are for atoms at rest. Vzz is the tensor's principal value of largest size. A coupling is the size of eQVzz/h, for the isotope's tabulated quadrupole moment Q (Stone, IAEA, INDC(NDS)-0833, 2021). A site's number counts its element's sites in the structure's order.", "Spin–orbit coupling is left out, which can move the gradients at and beside In. In our tests it moved some heavy elements' by next to nothing, and Bi's in Bi₂Se₃ by over half."], "caution": "Some of these results are doubtful; see the notes after them.", "values": {"sites": {"Cs1": {"Vzz_1e21_V_per_m2": 1.29, "asymmetry": 0.0, "isotope": "133Cs", "quadrupole_coupling_size_MHz": 0.107, "highest_NQR_line_MHz": 0.023}, "Cs2": {"Vzz_1e21_V_per_m2": -2.38, "asymmetry": 0.0, "isotope": "133Cs", "quadrupole_coupling_size_MHz": 0.198, "highest_NQR_line_MHz": 0.042}, "In": {"Vzz_1e21_V_per_m2": null}, "Cl1": {"Vzz_1e21_V_per_m2": 12.0, "asymmetry": 0.0, "Vzz_axis": "along c (towards a neighbouring In)", "isotope": "35Cl", "quadrupole_coupling_size_MHz": 23.8, "highest_NQR_line_MHz": 11.9}, "Cl2": {"Vzz_1e21_V_per_m2": 6.5, "asymmetry": 0.0, "Vzz_axis": "along c (towards a neighbouring In)", "isotope": "35Cl", "quadrupole_coupling_size_MHz": 12.8, "highest_NQR_line_MHz": 6.42}, "Cl3": {"Vzz_1e21_V_per_m2": 13.3, "asymmetry": 0.04, "Vzz_axis": "at right angles to c (towards a neighbouring In)", "isotope": "35Cl", "quadrupole_coupling_size_MHz": 26.3, "highest_NQR_line_MHz": 13.2}}}, "structure": {"cell": {"a": 5.342, "c": 27.892}, "sites": [["Cs", "2a", 0, 0, 0], ["Cs", "4e", 0, 0, 0.1822], ["In", "4e", 0, 0, 0.4016], ["Cl", "2b", 0, 0, 0.5], ["Cl", "4e", 0, 0, 0.3046], ["Cl", "8g", 0, 0.5, 0.096]], "relaxed_in": "r²SCAN+rVV10", "starting_structure": "a calculated one from the Alexandria database"}, "ground_state": {"method": "r²SCAN+rVV10", "program": "dft", "energy_above_hull_meV_per_atom": 72, "magnetic_order": "none"}, "notes_on_the_results": {"notes": ["In 10²¹ V/m², Vzz comes out as −0.02 (asymmetry 0.00) at In. That isn't given as a value, since it changes much with the k-points.", "By Löwdin's projections, Cl1's p orbital along the axis of Vzz holds 1.67 electrons, and the two across it 1.88 each on average; Cl2's p orbital along the axis of Vzz holds 1.73 electrons, and the two across it 1.87 each on average; Cl3's p orbital along the axis of Vzz holds 1.64 electrons, and the two across it 1.88 each on average. These counts move charge from anions to cations, so they compare only between sites with like neighbours, and to about 0.03 electron. In our tests such counts followed large changes of a gradient, but not always those of about 10%.", "At Cs1 and Cs2, a coarser mesh of k-points may change the gradient by up to a quarter, or by 0.04 × 10²¹ V/m² where it is small.", "The remaining notes are on the crystal's structure and ground state.", "In our runs, under 1% of the halogen-rich crystals that began from a measured structure were metals without moments. So the real crystal may distort, split its valences or take moments, and have a gap, though HSE06 seldom opened one in such a metal's own structure."]}, "run_times": {"this_property": ["r²SCAN+rVV10 single point with electric field gradients, 2 runs (12 atoms): 8 s (243 k-points) and 20 s (576 k-points) on 16 vCPUs (Intel Xeon).", "r²SCAN+rVV10 single point (12 atoms, 256 k-points): 13 s on 16 vCPUs (Intel Xeon).", "Together these used 11 vCPU-minutes."]}}